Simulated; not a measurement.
{"material": "amorphous SiO₂/largely crystalline HfO₂ with an oxide layer of 75% Sn and 25% Ce", "family": "dipole layers between amorphous silica and largely crystalline hafnia", "design": {"dopant": "Sn", "codopant": "Ce", "share": 25}, "added_cations_1e14_per_cm2": {"Ce": 1.81, "Sn": 5.44}, "method": "Learned potentials made this structure. NEP89 quenched the two films, and PET-MAD relaxed them, and then, with every mass set to 25 u, melted the middle of the stack at 5000 K, held it at 3200 K for 4.5 ps, cooled it to 1400 K in 9 ps and then to 100 K, and relaxed it. r²SCAN at 500 eV (PAW, Γ point, dipole correction) then relaxed it for up to 12 steps, towards 0.12 eV/Å. Atoms tagged 0 stayed where the potentials put them, and those tagged 2 moved as one body. The undoped stacks' and crystalline oxides' values were calculated beforehand in the DFT code, with the same PAW files. A threshold shift is the vacuum step of a blank, which is the same stack with a layer of HfO₂, less this stack's.", "check_against_measurements": "This method missed its check: for six elements, differences between mean shifts were 0.32 V off, where 0.25 was allowed and predicting no change gives 0.44. That supports a large change's direction, and not its size. The other quantities are unchecked. No measured shift was compared for Ce. No measured shift was compared for Sn.", "limits": "There is no silicon channel, gate metal or fixed charge, and the layer was put at the interface by hand. The potentials have no explicit long-range electrostatics. PET-MAD's energies favour large dipoles more than r²SCAN's do, so it probably exaggerates differences between layers. The slab's free faces can set its gap. The melt's height is fixed by an assumed volume for each oxide, which the added thickness mostly repeats.", "note": "This is one small glass. Its step scatters from glass to glass by 0.6 to 1.2 V, depending on the layer, so only the mean of many is a prediction. A state's shares are as the DFT code divides it among the atoms, and another division would give other shares.", "zero_of_the_shifts": "The blank only adds HfO₂ to HfO₂, which should shift nothing, yet its vacuum step lies 0.26 ± 0.05 V from that of the stack with no layer, for an unknown cause. So the zero of these shifts is unsure by about that much, and those from the blank were mostly more negative than the measured ones. This layer's mean shift is negative from the blank and positive from the stack with no layer, so the calculation doesn't show which way it moves a threshold.", "threshold_shift_of_all_cells_V": {"mean": -0.17, "standard_error": 0.061, "cells": 120, "mean_from_the_stack_with_no_layer": 0.108}, "r2SCAN": {"vacuum_step_hafnia_less_silica_eV": -0.442, "slab_gap_eV": 0.731, "highest_filled_state_shares": {"O": 0.95, "Si": 0.0, "Hf": 0.05, "Sn": 0.0, "Ce": 0.0}, "lowest_empty_state_shares": {"O": 0.03, "Si": 0.0, "Hf": 0.0, "Sn": 0.0, "Ce": 0.97}, "threshold_shift_V": -1.078, "largest_force_left_eV_per_angstrom": 0.072, "dopants": {"Ce": {"effective_coordination_number": 4.43, "oxygen_bond_angstrom": 2.209, "share_of_its_oxygens_on_Si": 0.27, "share_of_its_oxygens_on_Hf": 0.73}, "Sn": {"effective_coordination_number": 4.99, "oxygen_bond_angstrom": 2.022, "share_of_its_oxygens_on_Si": 0.25, "share_of_its_oxygens_on_Hf": 0.67}}, "Si_O_Si_bridges": 44, "oxygens_on_one_Si": 8, "O_O_bonds": 0}, "structure_from_the_learned_potentials": {"cell_angstrom": [10.5, 10.5, 30.0], "elements": "O Si O Si O O O Si O O Si Si O O Si Si O Si O Si O O O O O O Si O O Si Si O Si O O O O O O O O O Si O Si Si Si Si O O O O O O O O Si Si O O O O Si Si O O Si O O O O Si O O Hf O Hf O O O O O O O Hf Hf O Hf O O O O O O O O O O O Hf O Hf O O O Hf Hf O Hf O Hf O O O O Hf O O O O O Hf Hf Hf O Hf O Hf O O O O O Hf Hf O Hf Hf Hf O Hf O Hf O O Sn Sn O O O O O O O O Sn O O O Ce Sn Sn O O Ce O O Sn", "tags": "100110101110011100010110001110011100100000011001011110001000101100111110121121111111111222122111222222212111222122212121222111112221211222211122111111111111111111111111", "positions_angstrom": [[5.933, 0.825, 12.612], [8.084, 5.656, 6.912], [2.458, 1.23, 8.108], [0.828, 1.677, 12.153], [4.261, 6.306, 10.234], [4.621, 7.228, 5.817], [2.686, 3.19, 10.089], [8.967, 0.831, 7.496], [4.062, 7.703, 12.358], [6.555, 8.39, 11.155], [2.832, 3.593, 11.663], [7.81, 8.662, 7.113], [7.625, 8.585, 8.747], [8.216, 6.478, 10.82], [3.302, 6.587, 11.501], [6.81, 9.414, 9.901], [8.011, 5.58, 8.54], [2.859, 3.557, 6.079], [8.404, 7.239, 6.585], [7.432, 7.242, 11.952], [5.014, 1.647, 7.555], [0.184, 9.138, 13.652], [9.734, 1.949, 12.122], [6.356, 9.006, 6.482], [0.539, 3.223, 8.277], [4.599, 8.04, 8.28], [6.694, 1.539, 11.317], [9.379, 4.262, 10.62], [8.274, 10.303, 13.375], [5.016, 5.669, 6.231], [3.93, 6.607, 8.707], [7.456, 2.845, 11.86], [1.241, 7.387, 9.534], [3.078, 5.125, 12.125], [9.648, 1.973, 6.548], [4.716, 5.544, 7.809], [1.116, 0.801, 10.788], [10.43, 6.488, 9.264], [6.643, 5.344, 6.147], [5.637, 10.237, 9.07], [2.336, 6.854, 8.464], [2.965, 3.714, 7.69], [6.07, 1.26, 8.702], [10.034, 6.142, 18.371], [4.373, 8.432, 13.761], [10.417, 3.417, 6.758], [4.815, 8.59, 6.751], [9.39, 9.28, 12.752], [9.85, 0.458, 8.791], [9.742, 9.567, 11.192], [1.46, 0.839, 18.683], [1.349, 3.212, 12.181], [1.853, 7.157, 11.024], [3.967, 4.629, 5.484], [7.546, 1.38, 8.055], [0.984, 8.976, 9.356], [6.723, 10.412, 13.758], [3.644, 0.997, 6.966], [3.87, 9.921, 6.536], [9.304, 4.615, 6.527], [3.904, 2.718, 12.498], [1.226, 3.705, 5.775], [9.081, 5.657, 9.776], [8.984, 3.396, 11.971], [8.76, 9.914, 6.708], [3.258, 1.998, 5.719], [0.156, 10.221, 9.999], [7.481, 0.251, 10.65], [5.833, 2.114, 10.065], [9.19, 4.208, 13.375], [1.494, 1.068, 13.491], [2.073, 2.758, 8.643], [2.789, 3.409, 18.468], [3.053, 9.196, 22.694], [10.407, 7.299, 16.692], [10.033, 10.353, 20.298], [1.301, 8.081, 22.98], [1.149, 7.904, 20.753], [1.355, 2.784, 20.902], [4.941, 8.708, 16.993], [6.58, 2.405, 17.604], [8.522, 7.743, 15.748], [1.773, 5.406, 19.891], [8.631, 7.859, 12.865], [3.053, 7.004, 20.327], [3.597, 6.878, 16.741], [4.73, 2.711, 20.806], [10.052, 0.168, 24.082], [8.3, 4.266, 24.509], [4.799, 4.265, 24.516], [6.154, 4.726, 18.714], [8.303, 1.46, 24.458], [1.303, 9.52, 24.506], [4.9, 7.978, 20.83], [4.363, 5.36, 20.709], [8.583, 1.09, 18.706], [10.05, 9.196, 22.693], [8.3, 9.518, 24.508], [4.801, 6.709, 24.459], [3.052, 5.416, 24.085], [10.048, 1.419, 22.498], [3.053, 0.165, 24.085], [1.298, 6.71, 24.451], [8.339, 2.621, 20.86], [1.297, 1.461, 24.455], [1.016, 9.5, 19.303], [9.699, 6.438, 20.387], [4.305, 6.895, 18.669], [6.551, 0.166, 24.085], [3.054, 3.946, 22.694], [8.299, 2.83, 22.983], [9.334, 1.672, 15.578], [6.547, 3.947, 22.695], [3.053, 1.419, 22.503], [4.802, 9.517, 24.512], [10.097, 1.942, 20.124], [6.546, 6.67, 22.503], [6.414, 6.228, 16.064], [6.549, 9.198, 22.693], [0.947, 3.559, 16.272], [10.051, 6.668, 22.498], [8.3, 8.081, 22.982], [6.55, 5.415, 24.087], [3.044, 1.574, 17.64], [1.394, 8.559, 16.097], [5.89, 4.24, 16.845], [8.036, 5.51, 20.506], [4.951, 9.16, 19.032], [1.304, 4.268, 24.508], [3.052, 6.669, 22.501], [4.804, 1.46, 24.461], [7.677, 4.097, 15.603], [8.302, 6.707, 24.452], [3.07, 3.794, 20.432], [6.175, 6.179, 20.104], [10.052, 3.944, 22.693], [4.801, 8.079, 22.984], [1.303, 2.83, 22.981], [10.052, 5.416, 24.082], [6.454, 0.764, 15.106], [8.342, 9.555, 19.297], [6.541, 10.237, 19.935], [4.8, 2.829, 22.985], [6.55, 1.421, 22.501], [4.447, 0.619, 18.594], [1.615, 9.938, 14.706], [7.81, 1.186, 16.692], [1.706, 6.274, 17.12], [2.569, 0.744, 15.888], [6.776, 6.243, 13.06], [2.939, 8.888, 19.248], [3.94, 7.398, 14.865], [6.848, 7.822, 18.789], [4.139, 5.074, 16.518], [4.422, 2.575, 16.14], [6.805, 8.054, 16.745], [8.641, 8.076, 20.726], [10.203, 3.401, 18.836], [10.04, 8.747, 18.176], [4.06, 1.67, 14.344], [1.035, 4.568, 18.029], [7.948, 5.96, 14.676], [5.951, 8.962, 13.9], [7.609, 9.8, 17.281], [6.526, 1.974, 19.872], [9.851, 5.686, 15.411], [3.482, 9.803, 13.858], [9.726, 3.607, 15.315]]}, "structure_after_r2SCAN": {"cell_angstrom": [10.5, 10.5, 30.0], "elements": "O Si O Si O O O Si O O Si Si O O Si Si O Si O Si O O O O O O Si O O Si Si O Si O O O O O O O O O Si O Si Si Si Si O O O O O O O O Si Si O O O O Si Si O O Si O O O O Si O O Hf O Hf O O O O O O O Hf Hf O Hf O O O O O O O O O O O Hf O Hf O O O Hf Hf O Hf O Hf O O O O Hf O O O O O Hf Hf Hf O Hf O Hf O O O O O Hf Hf O Hf Hf Hf O Hf O Hf O O Sn Sn O O O O O O O O Sn O O O Ce Sn Sn O O Ce O O Sn", "tags": "100110101110011100010110001110011100100000011001011110001000101100111110121121111111111222122111222222212111222122212121222111112221211222211122111111111111111111111111", "positions_angstrom": [[5.778, 0.792, 12.479], [8.084, 5.656, 6.912], [2.458, 1.23, 8.108], [0.76, 1.737, 12.037], [4.248, 6.308, 10.236], [4.621, 7.228, 5.817], [2.669, 3.249, 10.07], [8.967, 0.831, 7.496], [4.044, 7.809, 12.289], [6.48, 8.406, 11.098], [2.788, 3.663, 11.639], [7.81, 8.662, 7.113], [7.625, 8.585, 8.747], [8.258, 6.562, 10.818], [3.291, 6.635, 11.496], [6.806, 9.431, 9.882], [8.011, 5.58, 8.54], [2.859, 3.557, 6.079], [8.404, 7.239, 6.585], [7.367, 7.288, 11.895], [5.014, 1.647, 7.555], [-0.096, 9.199, 13.909], [9.676, 1.974, 11.94], [6.356, 9.006, 6.482], [0.539, 3.223, 8.277], [4.599, 8.04, 8.28], [6.648, 1.536, 11.291], [9.289, 4.269, 10.57], [8.099, 10.413, 13.376], [5.016, 5.669, 6.231], [3.93, 6.607, 8.707], [7.383, 2.827, 11.893], [1.236, 7.389, 9.527], [3.04, 5.184, 12.139], [9.648, 1.973, 6.548], [4.716, 5.544, 7.809], [1.137, 0.873, 10.685], [10.43, 6.488, 9.264], [6.643, 5.344, 6.147], [5.637, 10.237, 9.07], [2.336, 6.854, 8.464], [2.965, 3.714, 7.69], [6.07, 1.26, 8.702], [9.526, 6.57, 18.236], [4.194, 8.559, 13.705], [10.417, 3.417, 6.758], [4.815, 8.59, 6.751], [9.255, 9.388, 12.812], [9.85, 0.458, 8.791], [9.809, 9.654, 11.297], [0.954, 1.253, 18.477], [1.308, 3.259, 12.142], [1.837, 7.181, 11.02], [3.967, 4.629, 5.484], [7.546, 1.38, 8.055], [0.984, 8.976, 9.356], [6.538, 10.531, 13.725], [3.644, 0.997, 6.966], [3.87, 9.921, 6.536], [9.304, 4.615, 6.527], [3.865, 2.784, 12.45], [1.226, 3.705, 5.775], [9.067, 5.686, 9.774], [8.906, 3.409, 11.922], [8.76, 9.914, 6.708], [3.258, 1.998, 5.719], [0.166, 10.236, 10.003], [7.485, 0.261, 10.635], [5.822, 2.137, 10.034], [9.157, 4.236, 13.279], [1.312, 1.07, 13.376], [2.073, 2.758, 8.643], [2.31, 3.803, 18.376], [2.486, 9.641, 22.55], [10.008, 7.659, 16.605], [9.531, 10.769, 20.153], [0.734, 8.526, 22.836], [0.591, 8.324, 20.602], [0.782, 3.228, 20.75], [4.45, 9.09, 16.828], [6.084, 2.759, 17.481], [8.091, 8.056, 15.708], [1.223, 5.828, 19.784], [8.484, 7.972, 12.858], [2.51, 7.441, 20.212], [3.055, 7.253, 16.647], [4.18, 3.14, 20.669], [9.484, 0.613, 23.938], [7.733, 4.711, 24.364], [4.232, 4.71, 24.372], [5.639, 5.11, 18.628], [7.736, 1.905, 24.313], [0.736, 9.965, 24.362], [4.376, 8.407, 20.688], [3.819, 5.799, 20.58], [8.081, 1.479, 18.592], [9.483, 9.641, 22.549], [7.732, 9.963, 24.364], [4.233, 7.154, 24.315], [2.485, 5.861, 23.94], [9.481, 1.864, 22.354], [2.486, 0.61, 23.941], [0.731, 7.155, 24.307], [7.778, 3.026, 20.713], [0.73, 1.906, 24.311], [0.514, 9.934, 19.162], [9.189, 6.843, 20.267], [3.755, 7.343, 18.544], [5.984, 0.611, 23.941], [2.486, 4.391, 22.55], [7.732, 3.275, 22.838], [8.924, 1.958, 15.531], [5.98, 4.392, 22.551], [2.486, 1.864, 22.358], [4.234, 9.962, 24.368], [9.54, 2.353, 20.014], [5.978, 7.115, 22.359], [6.01, 6.544, 15.974], [5.981, 9.642, 22.548], [0.577, 3.775, 16.238], [9.483, 7.113, 22.354], [7.732, 8.526, 22.838], [5.982, 5.86, 23.942], [2.521, 1.994, 17.498], [1.276, 8.785, 16.185], [5.427, 4.623, 16.76], [7.519, 5.937, 20.389], [4.427, 9.565, 18.881], [0.736, 4.713, 24.364], [2.485, 7.114, 22.357], [4.237, 1.905, 24.317], [7.322, 4.389, 15.504], [7.735, 7.152, 24.308], [2.532, 4.229, 20.33], [5.655, 6.595, 20.011], [9.485, 4.389, 22.549], [4.234, 8.524, 22.84], [0.735, 3.275, 22.837], [9.485, 5.861, 23.938], [6.166, 1.011, 14.966], [7.836, 9.935, 19.156], [6.034, 10.633, 19.774], [4.233, 3.274, 22.841], [5.982, 1.866, 22.357], [3.922, 1.05, 18.464], [1.49, 10.052, 14.677], [7.386, 1.567, 16.631], [1.2, 6.505, 16.986], [2.314, 0.984, 15.778], [6.625, 6.333, 12.97], [2.433, 9.342, 19.179], [3.592, 7.559, 14.754], [6.327, 8.196, 18.651], [3.686, 5.445, 16.515], [4.028, 2.945, 15.951], [6.314, 8.413, 16.613], [8.118, 8.49, 20.575], [9.6, 3.807, 18.676], [9.592, 9.175, 17.985], [3.904, 1.794, 14.311], [0.534, 4.888, 17.95], [7.592, 6.273, 14.715], [5.77, 9.078, 13.991], [7.121, 10.16, 17.153], [5.962, 2.358, 19.757], [9.494, 5.981, 15.33], [3.319, 9.936, 13.765], [9.383, 3.869, 15.244]]}, "run_times": ["melt and quench of 2 cells with the learned potential PET-MAD, 64 runs (168 atoms): 2,030 to 7,468 s each on 4 vCPUs (AMD EPYC, Intel Xeon).", "r²SCAN relaxation, 128 runs (168 atoms): 374 to 7,427 s each on 16 vCPUs (AMD EPYC, Intel Xeon).", "HSE06 single point, 3 runs (168 atoms): 549 to 1,929 s each on 16 vCPUs (AMD EPYC, Intel Xeon)."]}